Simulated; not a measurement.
{"series": "Ions by the loss of H from MH(NMe3), in the gas", "what_changes": "the central atom, M", "about": "These values are gathered from the members' own records, and the series may have further members that aren't given here. A pair of members is compared in the methods that have both. The methods disagree on it if two put it in opposite orders, each by more than any stated margin, and it's otherwise too close to tell if one is within that margin. Signs are counted likewise. A percentage is null where the mean size is within the margin. Agreement between methods doesn't show that they're right.", "quantities": [{"quantity": "the threshold at 0 K of dissociative attachment, with the electron on what is lost, in eV", "methods_and_checks": ["A threshold is the least energy that an electron has to bring for the parts at rest, with no barrier or resonance calculated, and a negative one means that the step gives out energy. Single points in PySCF, in a triple-zeta basis with diffuse functions (quadruple zeta for CCSD(T)), on ωB97X-D3(BJ) structures, with a shared spin–orbit shift and, unless the value is vertical, zero-point energy. A member may never have been made. Each ion has the lowest form that any start reached. Other isomers weren't searched for, and may lie lower. Thresholds of attachment aren't checked against measurements."], "members": [{"member": "e⁻ + BH(NMe3) → B(NMe3) + H⁻", "note": "The methods disagree on the spin of BH(NMe3): the triplet is lower in r²SCAN-D4, by up to 0.16 eV. The relaxed BH(NMe3) is taken as the singlet in every method.", "ωB97M-V": 2.93, "PBE0-D3(BJ)": 2.88, "r²SCAN-D4": 2.77, "B2GP-PLYP-D3(BJ)": 3.06, "CCSD(T)": 2.92}, {"member": "e⁻ + AlH(NMe3) → Al(NMe3) + H⁻", "ωB97M-V": 2.46, "PBE0-D3(BJ)": 2.34, "r²SCAN-D4": 2.31, "B2GP-PLYP-D3(BJ)": 2.53, "CCSD(T)": 2.43}, {"member": "e⁻ + GaH(NMe3) → Ga(NMe3) + H⁻", "ωB97M-V": 2.16, "PBE0-D3(BJ)": 2.16, "r²SCAN-D4": 2.14, "B2GP-PLYP-D3(BJ)": 2.3, "CCSD(T)": 2.19}, {"member": "e⁻ + InH(NMe3) → In(NMe3) + H⁻", "ωB97M-V": 1.9, "PBE0-D3(BJ)": 1.9, "r²SCAN-D4": 1.87, "B2GP-PLYP-D3(BJ)": 2.0, "CCSD(T)": 1.9}], "agreement": {"margin": 0.05, "all methods": {"on_each_member's_sign": {"agree": 4, "disagree": 0}, "on_each_pair's_order": {"agree": 6, "disagree": 0}}, "PBE0-D3(BJ) against ωB97M-V": {"on_each_member's_sign": {"agree": 4, "disagree": 0}, "on_each_pair's_order": {"agree": 6, "disagree": 0}, "mean_difference": -0.0425, "mean_absolute_difference_as_percent_of_the_mean_size": 1.8, "mean_absolute_difference_in_changes_between_members_as_percent_of_their_mean_size": 12.1}, "r²SCAN-D4 against ωB97M-V": {"on_each_member's_sign": {"agree": 4, "disagree": 0}, "on_each_pair's_order": {"agree": 6, "disagree": 0}, "mean_difference": -0.09, "mean_absolute_difference_as_percent_of_the_mean_size": 3.8, "mean_absolute_difference_in_changes_between_members_as_percent_of_their_mean_size": 15.9}, "B2GP-PLYP-D3(BJ) against ωB97M-V": {"on_each_member's_sign": {"agree": 4, "disagree": 0}, "on_each_pair's_order": {"agree": 6, "disagree": 0}, "mean_difference": 0.11, "mean_absolute_difference_as_percent_of_the_mean_size": 4.7, "mean_absolute_difference_in_changes_between_members_as_percent_of_their_mean_size": 7.1}, "CCSD(T) against ωB97M-V": {"on_each_member's_sign": {"agree": 4, "disagree": 0}, "on_each_pair's_order": {"agree": 6, "disagree": 0}, "mean_difference": -0.0025, "mean_absolute_difference_as_percent_of_the_mean_size": 0.7, "mean_absolute_difference_in_changes_between_members_as_percent_of_their_mean_size": 5.6}}}, {"quantity": "the threshold at 0 K of dissociative ionisation, in eV", "methods_and_checks": ["A threshold is the least energy that an electron has to bring for the parts at rest, with no barrier or resonance calculated, and a negative one means that the step gives out energy. Single points in PySCF, in a triple-zeta basis with diffuse functions (quadruple zeta for CCSD(T)), on ωB97X-D3(BJ) structures, with a shared spin–orbit shift and, unless the value is vertical, zero-point energy. A member may never have been made. Each ion has the lowest form that any start reached. Other isomers weren't searched for, and may lie lower. The check that follows covers only the members that are marked as within it. On 16 measured thresholds of dissociative ionisation (of halomethanes, three hydrides and three carbonyls), ωB97M-V is off by a mean of 0.25 eV (2.1%), which passes the limit of 3% that was set beforehand, as do its trends."], "members": [{"member": "e⁻ + BH(NMe3) → B(NMe3)⁺ + H + 2 e⁻", "note": "The methods disagree on the spin of BH(NMe3): the triplet is lower in r²SCAN-D4, by up to 0.16 eV. The relaxed BH(NMe3) is taken as the singlet in every method.", "ωB97M-V": 8.74, "PBE0-D3(BJ)": 8.81, "r²SCAN-D4": 8.9, "B2GP-PLYP-D3(BJ)": 8.72, "CCSD(T)": 8.75}, {"member": "e⁻ + AlH(NMe3) → Al(NMe3)⁺ + H + 2 e⁻", "ωB97M-V": 7.62, "PBE0-D3(BJ)": 7.66, "r²SCAN-D4": 7.8, "B2GP-PLYP-D3(BJ)": 7.57, "CCSD(T)": 7.78}, {"member": "e⁻ + GaH(NMe3) → Ga(NMe3)⁺ + H + 2 e⁻", "ωB97M-V": 7.59, "PBE0-D3(BJ)": 7.5, "r²SCAN-D4": 7.67, "B2GP-PLYP-D3(BJ)": 7.45, "CCSD(T)": 7.61}, {"member": "e⁻ + InH(NMe3) → In(NMe3)⁺ + H + 2 e⁻", "ωB97M-V": 7.39, "PBE0-D3(BJ)": 7.25, "r²SCAN-D4": 7.4, "B2GP-PLYP-D3(BJ)": 7.16, "CCSD(T)": 7.34}], "agreement": {"margin": 0.05, "all methods": {"on_each_member's_sign": {"agree": 4, "disagree": 0}, "on_each_pair's_order": {"agree": 5, "disagree": 0, "too_close_to_tell": 1}}, "PBE0-D3(BJ) against ωB97M-V": {"on_each_member's_sign": {"agree": 4, "disagree": 0}, "on_each_pair's_order": {"agree": 5, "disagree": 0, "too_close_to_tell": 1}, "mean_difference": -0.03, "mean_absolute_difference_as_percent_of_the_mean_size": 1.1, "mean_absolute_difference_in_changes_between_members_as_percent_of_their_mean_size": 18.6}, "r²SCAN-D4 against ωB97M-V": {"on_each_member's_sign": {"agree": 4, "disagree": 0}, "on_each_pair's_order": {"agree": 5, "disagree": 0, "too_close_to_tell": 1}, "mean_difference": 0.108, "mean_absolute_difference_as_percent_of_the_mean_size": 1.4, "mean_absolute_difference_in_changes_between_members_as_percent_of_their_mean_size": 14.5}, "B2GP-PLYP-D3(BJ) against ωB97M-V": {"on_each_member's_sign": {"agree": 4, "disagree": 0}, "on_each_pair's_order": {"agree": 5, "disagree": 0, "too_close_to_tell": 1}, "mean_difference": -0.11, "mean_absolute_difference_as_percent_of_the_mean_size": 1.4, "mean_absolute_difference_in_changes_between_members_as_percent_of_their_mean_size": 17.6}, "CCSD(T) against ωB97M-V": {"on_each_member's_sign": {"agree": 4, "disagree": 0}, "on_each_pair's_order": {"agree": 5, "disagree": 0, "too_close_to_tell": 1}, "mean_difference": 0.035, "mean_absolute_difference_as_percent_of_the_mean_size": 0.8, "mean_absolute_difference_in_changes_between_members_as_percent_of_their_mean_size": 15.7}}}]}